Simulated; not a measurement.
{"material": "amorphous SiO₂/largely crystalline HfO₂ with an oxide layer of 75% B and 25% P", "family": "dipole layers between amorphous silica and largely crystalline hafnia", "design": {"dopant": "P", "codopant": "B", "share": 75}, "added_cations_1e14_per_cm2": {"B": 5.44, "P": 1.81}, "method": "Learned potentials made this structure. NEP89 quenched the two films, and PET-MAD relaxed them, and then, with every mass set to 25 u, melted the middle of the stack at 5000 K, held it at 3200 K for 4.5 ps, cooled it to 1400 K in 9 ps and then to 100 K, and relaxed it. r²SCAN at 500 eV (PAW, Γ point, dipole correction) then relaxed it for up to 12 steps, towards 0.12 eV/Å. Atoms tagged 0 stayed where the potentials put them, and those tagged 2 moved as one body. The undoped stacks' and crystalline oxides' values were calculated beforehand in the DFT code, with the same PAW files. A threshold shift is the vacuum step of a blank, which is the same stack with a layer of HfO₂, less this stack's. In trials with P alone, no chain of bonds joined the silica to the hafnia in 3 of 16 cells. The shift of such a cell is that of two separate faces with the oxide between them, and not of a bonded gate stack.", "check_against_measurements": "This method missed its check: for six elements, differences between mean shifts were 0.32 V off, where 0.25 was allowed and predicting no change gives 0.44. That supports a large change's direction, and not its size. The other quantities are unchecked. No measured shift was compared for B. No measured shift was compared for P.", "limits": "There is no silicon channel, gate metal or fixed charge, and the layer was put at the interface by hand. The potentials have no explicit long-range electrostatics. PET-MAD's energies favour large dipoles more than r²SCAN's do, so it probably exaggerates differences between layers. The slab's free faces can set its gap. The melt's height is fixed by an assumed volume for each oxide, which the added thickness mostly repeats.", "note": "This is one small glass. Its step scatters from glass to glass by 0.6 to 1.2 V, depending on the layer, so only the mean of many is a prediction. A state's shares are as the DFT code divides it among the atoms, and another division would give other shares.", "zero_of_the_shifts": "The blank only adds HfO₂ to HfO₂, which should shift nothing, yet its vacuum step lies 0.26 ± 0.05 V from that of the stack with no layer, for an unknown cause. So the zero of these shifts is unsure by about that much, and those from the blank were mostly more negative than the measured ones.", "threshold_shift_of_all_cells_V": {"mean": -0.31, "standard_error": 0.099, "cells": 124, "mean_from_the_stack_with_no_layer": -0.061}, "r2SCAN": {"vacuum_step_hafnia_less_silica_eV": -1.125, "slab_gap_eV": 4.359, "highest_filled_state_shares": {"O": 0.94, "Si": 0.0, "Hf": 0.06, "B": 0.0, "P": 0.0}, "lowest_empty_state_shares": {"O": 0.39, "Si": 0.0, "Hf": 0.61, "B": 0.0, "P": 0.0}, "threshold_shift_V": -1.26, "largest_force_left_eV_per_angstrom": 0.191, "dopants": {"B": {"effective_coordination_number": 2.75, "oxygen_bond_angstrom": 1.353, "share_of_its_oxygens_on_Si": 0.4, "share_of_its_oxygens_on_Hf": 0.27}, "P": {"effective_coordination_number": 3.92, "oxygen_bond_angstrom": 1.534, "share_of_its_oxygens_on_Si": 0.29, "share_of_its_oxygens_on_Hf": 0.29}}, "Si_O_Si_bridges": 43, "oxygens_on_one_Si": 10, "O_O_bonds": 0}, "structure_from_the_learned_potentials": {"cell_angstrom": [10.5, 10.5, 29.0], "elements": "O Si Si Si O O O Si O O O Si Si O Si O Si Si Si O Si O O Si O O O Si Si O O O O O Si O O Si O O Si O O O O Si O O Si O O O O Si O Si O O O Si Si O O Si O O O O O O O O Hf O O Hf O O O O Hf O O Hf Hf O Hf O O O Hf O Hf O O O O O Hf O Hf O O O Hf O O Hf O O Hf Hf O O Hf O O O O Hf Hf O O O O Hf O Hf O O Hf O O O Hf O O O Hf O Hf O O Hf O B B O B O P B O O O B O O B O O P O O O O", "tags": "1110001111100100011011100101100111000101100000110010101100000111001000012121221112122112221111122121211122121111212222112211112222121122222211211111111111111111111111", "positions_angstrom": [[3.964, 4.616, 12.249], [4.628, 5.906, 12.962], [6.373, 7.444, 9.176], [1.159, 3.825, 5.962], [6.919, 7.622, 5.978], [6.469, 1.469, 6.199], [10.145, 3.899, 9.8], [9.487, 2.512, 10.383], [1.484, 0.607, 12.883], [6.793, 0.44, 11.526], [3.842, 10.321, 11.281], [8.874, 3.632, 6.288], [10.361, 4.846, 8.463], [8.05, 3.785, 13.735], [3.841, 4.795, 5.766], [1.033, 4.197, 7.549], [7.846, 0.888, 6.877], [7.048, 1.109, 9.93], [4.655, 10.011, 9.878], [4.77, 3.497, 5.367], [7.526, 6.764, 11.872], [9.814, 1.084, 9.705], [2.288, 10.256, 18.02], [8.081, 8.376, 6.862], [1.217, 0.791, 8.199], [8.745, 5.715, 12.445], [1.856, 8.238, 7.38], [4.374, 0.558, 15.46], [0.431, 0.012, 9.319], [8.982, 2.022, 6.581], [10.392, 9.069, 8.832], [6.174, 6.328, 12.682], [5.455, 8.58, 9.94], [8.128, 8.261, 11.987], [2.26, 1.358, 7.096], [3.602, 4.779, 7.365], [3.718, 9.927, 8.59], [10.378, 1.001, 12.898], [2.317, 4.683, 5.174], [7.841, 2.502, 10.295], [4.008, 3.257, 11.367], [7.567, 8.204, 8.421], [1.594, 2.268, 5.948], [10.159, 4.002, 5.336], [4.715, 6.122, 5.444], [6.066, 3.047, 6.25], [5.268, 1.702, 16.183], [5.502, 0.858, 9.504], [0.318, 7.854, 7.855], [0.245, 6.421, 8.629], [1.46, 10.34, 10.525], [8.157, 9.908, 6.321], [2.742, 2.232, 11.338], [4.162, 3.597, 8.308], [10.061, 2.242, 11.865], [5.871, 1.13, 12.727], [7.372, 3.883, 5.726], [3.384, 2.216, 7.909], [7.768, 0.681, 8.462], [3.17, 9.232, 7.213], [5.41, 7.195, 6.454], [4.164, 3.866, 9.877], [7.078, 6.514, 10.32], [2.42, 0.633, 11.545], [5.585, 6.609, 7.969], [2.811, 0.039, 6.32], [5.24, 2.418, 11.97], [9.612, 7.793, 6.734], [8.996, 4.578, 7.61], [4.389, 8.449, 6.522], [5.712, 3.369, 7.822], [4.803, 0.482, 13.812], [4.364, 0.106, 23.398], [8.825, 5.821, 14.999], [5.836, 0.107, 22.013], [3.31, 0.029, 19.608], [3.071, 8.864, 23.77], [8.356, 7.105, 21.818], [0.941, 1.739, 17.015], [7.164, 8.899, 20.136], [0.554, 5.407, 18.486], [8.36, 3.606, 21.819], [9.605, 8.739, 19.506], [4.364, 3.607, 23.4], [6.948, 5.359, 22.304], [4.863, 3.205, 18.803], [8.934, 7.749, 15.984], [5.831, 7.108, 22.01], [0.265, 1.856, 23.821], [0.264, 8.858, 23.823], [6.227, 1.942, 17.875], [10.152, 1.864, 14.277], [8.532, 3.678, 19.758], [5.054, 0.495, 18.78], [9.647, 5.394, 19.939], [3.111, 0.108, 21.812], [5.512, 8.855, 23.826], [4.323, 8.534, 19.085], [9.616, 3.606, 23.401], [1.563, 7.18, 18.27], [1.698, 5.361, 22.299], [2.363, 1.851, 20.075], [7.304, 3.724, 18.221], [7.259, 8.503, 16.442], [1.701, 1.858, 22.297], [0.58, 7.11, 22.008], [6.613, 7.059, 18.407], [6.951, 1.857, 22.306], [2.03, 4.18, 17.968], [7.551, 1.842, 20.107], [5.895, 9.13, 17.793], [8.325, 7.083, 19.556], [5.836, 3.608, 22.013], [7.153, 5.298, 20.208], [1.7, 8.859, 22.296], [0.585, 0.108, 22.007], [0.263, 5.358, 23.823], [5.509, 5.358, 23.826], [2.826, 1.111, 15.611], [3.074, 3.704, 19.554], [9.614, 7.107, 23.4], [8.362, 0.101, 21.82], [4.241, 5.572, 19.579], [5.353, 5.032, 16.609], [1.786, 5.371, 20.199], [8.42, 10.456, 19.677], [3.109, 3.609, 21.816], [9.619, 0.104, 23.399], [8.322, 5.359, 23.774], [8.325, 1.859, 23.775], [0.706, 9.161, 18.256], [3.069, 5.363, 23.769], [7.365, 0.172, 17.985], [10.132, 3.088, 18.573], [6.95, 8.857, 22.303], [3.104, 7.116, 21.814], [0.584, 3.609, 22.008], [3.072, 1.86, 23.769], [4.361, 7.109, 23.398], [5.513, 1.857, 23.826], [3.027, 7.189, 19.708], [1.935, 8.921, 20.227], [8.322, 8.856, 23.776], [5.868, 5.176, 18.513], [9.104, 8.414, 14.119], [1.788, 1.921, 15.961], [0.35, 3.041, 14.438], [1.492, 3.042, 15.136], [2.386, 7.244, 12.297], [4.714, 9.679, 16.236], [9.044, 4.982, 13.789], [8.924, 8.957, 12.933], [1.184, 7.312, 12.099], [10.435, 4.289, 13.842], [4.478, 5.722, 14.554], [5.207, 4.863, 15.319], [5.816, 3.796, 14.594], [3.679, 7.172, 12.504], [0.105, 1.86, 18.088], [10.185, 0.687, 18.723], [10.358, 8.958, 16.556], [7.112, 2.93, 14.704], [6.996, 1.689, 13.803], [9.447, 10.215, 12.599], [7.691, 2.662, 16.03], [9.388, 6.554, 17.729]]}, "structure_after_r2SCAN": {"cell_angstrom": [10.5, 10.5, 29.0], "elements": "O Si Si Si O O O Si O O O Si Si O Si O Si Si Si O Si O O Si O O O Si Si O O O O O Si O O Si O O Si O O O O Si O O Si O O O O Si O Si O O O Si Si O O Si O O O O O O O O Hf O O Hf O O O O Hf O O Hf Hf O Hf O O O Hf O Hf O O O O O Hf O Hf O O O Hf O O Hf O O Hf Hf O O Hf O O O O Hf Hf O O O O Hf O Hf O O Hf O O O Hf O O O Hf O Hf O O Hf O B B O B O P B O O O B O O B O O P O O O O", "tags": "1110001111100100011011100101100111000101100000110010101100000111001000012121221112122112221111122121211122121111212222112211112222121122222211211111111111111111111111", "positions_angstrom": [[4.115, 4.641, 12.248], [4.79, 5.931, 12.95], [6.381, 7.45, 9.18], [1.159, 3.825, 5.962], [6.919, 7.622, 5.978], [6.469, 1.469, 6.199], [10.177, 3.906, 9.792], [9.507, 2.522, 10.359], [1.547, 0.634, 12.889], [6.968, 0.464, 11.444], [3.857, 10.299, 11.276], [8.874, 3.632, 6.288], [10.361, 4.846, 8.463], [8.286, 3.986, 13.584], [3.841, 4.795, 5.766], [1.033, 4.197, 7.549], [7.846, 0.888, 6.877], [7.083, 1.144, 9.895], [4.666, 10.015, 9.871], [4.77, 3.497, 5.367], [7.66, 6.854, 11.871], [9.8, 1.072, 9.703], [2.952, 10.554, 17.811], [8.081, 8.376, 6.862], [1.217, 0.791, 8.199], [8.983, 5.892, 12.35], [1.856, 8.238, 7.38], [4.851, 0.678, 15.387], [0.437, 0.015, 9.324], [8.982, 2.022, 6.581], [10.392, 9.069, 8.832], [6.355, 6.32, 12.696], [5.465, 8.584, 9.934], [8.175, 8.375, 12.086], [2.26, 1.358, 7.096], [3.602, 4.779, 7.365], [3.718, 9.927, 8.59], [10.466, 1.099, 12.909], [2.317, 4.683, 5.174], [7.867, 2.56, 10.231], [4.118, 3.274, 11.373], [7.567, 8.204, 8.421], [1.594, 2.268, 5.948], [10.159, 4.002, 5.336], [4.715, 6.122, 5.444], [6.066, 3.047, 6.25], [5.763, 1.831, 16.061], [5.518, 0.865, 9.523], [0.318, 7.854, 7.855], [0.245, 6.421, 8.629], [1.471, 10.413, 10.531], [8.157, 9.908, 6.321], [2.856, 2.245, 11.387], [4.162, 3.597, 8.308], [10.132, 2.287, 11.824], [6.139, 1.211, 12.649], [7.372, 3.883, 5.726], [3.384, 2.216, 7.909], [7.768, 0.681, 8.462], [3.17, 9.232, 7.213], [5.41, 7.195, 6.454], [4.18, 3.878, 9.873], [7.16, 6.587, 10.334], [2.471, 0.654, 11.549], [5.585, 6.609, 7.969], [2.811, 0.039, 6.32], [5.391, 2.442, 11.903], [9.612, 7.793, 6.734], [8.996, 4.578, 7.61], [4.389, 8.449, 6.522], [5.712, 3.369, 7.822], [5.211, 0.477, 13.749], [5.126, 0.397, 23.192], [9.135, 5.957, 14.922], [6.599, 0.398, 21.807], [3.987, 0.305, 19.399], [3.834, 9.155, 23.564], [9.119, 7.396, 21.612], [1.52, 2.02, 16.782], [7.888, 9.176, 19.924], [1.277, 5.69, 18.282], [9.122, 3.897, 21.614], [10.311, 9.014, 19.275], [5.126, 3.898, 23.194], [7.711, 5.65, 22.098], [5.566, 3.494, 18.575], [9.556, 7.953, 15.802], [6.594, 7.399, 21.805], [1.027, 2.147, 23.615], [1.027, 9.149, 23.617], [6.886, 2.198, 17.667], [10.343, 2.059, 14.237], [9.238, 3.962, 19.551], [5.759, 0.743, 18.618], [10.375, 5.683, 19.731], [3.873, 0.398, 21.606], [6.274, 9.146, 23.62], [5.037, 8.799, 18.912], [10.378, 3.897, 23.195], [2.281, 7.458, 18.054], [2.46, 5.652, 22.093], [3.082, 2.142, 19.87], [8.014, 3.991, 18.017], [7.934, 8.825, 16.205], [2.464, 2.15, 22.091], [1.342, 7.401, 21.802], [7.346, 7.338, 18.194], [7.714, 2.148, 22.1], [2.74, 4.451, 17.752], [8.268, 2.13, 19.91], [6.594, 9.391, 17.629], [9.052, 7.366, 19.359], [6.598, 3.899, 21.808], [7.881, 5.586, 19.995], [2.463, 9.15, 22.09], [1.348, 0.399, 21.801], [1.025, 5.649, 23.617], [6.272, 5.649, 23.62], [3.335, 1.323, 15.36], [3.792, 3.991, 19.34], [10.376, 7.398, 23.194], [9.124, 0.392, 21.614], [4.959, 5.857, 19.346], [6.018, 5.346, 16.411], [2.513, 5.653, 19.984], [9.118, 10.746, 19.466], [3.871, 3.9, 21.61], [10.381, 0.396, 23.194], [9.085, 5.65, 23.568], [9.087, 2.15, 23.569], [1.392, 9.405, 18.007], [3.831, 5.654, 23.564], [8.058, 0.458, 17.78], [10.838, 3.351, 18.409], [7.712, 9.148, 22.098], [3.867, 7.407, 21.608], [1.346, 3.9, 21.802], [3.835, 2.151, 23.563], [5.123, 7.4, 23.193], [6.275, 2.148, 23.62], [3.738, 7.471, 19.508], [2.646, 9.203, 20.014], [9.085, 9.147, 23.57], [6.597, 5.458, 18.302], [9.769, 8.34, 13.857], [2.281, 2.121, 15.667], [0.634, 3.185, 14.252], [1.876, 3.135, 14.757], [2.676, 7.39, 12.03], [5.244, 9.818, 16.165], [9.311, 5.15, 13.686], [9.17, 9.01, 12.884], [1.544, 7.562, 11.611], [10.7, 4.442, 13.685], [4.647, 5.777, 14.546], [5.569, 5.033, 15.223], [6.062, 3.914, 14.483], [3.901, 7.221, 12.46], [0.767, 2.124, 17.903], [10.871, 0.95, 18.535], [10.996, 9.188, 16.324], [7.388, 3.098, 14.541], [7.294, 1.873, 13.627], [9.461, 10.36, 12.662], [8.054, 2.871, 15.838], [10.09, 6.808, 17.516]]}, "run_times": ["melt and quench of 2 cells with the learned potential PET-MAD, 64 runs (166 atoms): 1,981 to 5,864 s each on 4 vCPUs (AMD EPYC, Intel Xeon).", "r²SCAN relaxation, 127 runs (166 atoms): 99 to 917 s each on 16 vCPUs (AMD EPYC, Intel Xeon).", "HSE06 single point, 4 runs (166 atoms): 399 to 1,049 s each on 16 vCPUs (AMD EPYC, Intel Xeon)."]}